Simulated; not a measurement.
{"material": "amorphous AlBN₂ on InGaAs₂", "family": "amorphous insulators on silicon, germanium and other cubic channels", "design": {"channel": "InGaAs2", "host": "B", "guest": "Al", "share": 0.5, "nitrogen": 1}, "what": "one periodic stack of amorphous AlBN₂ and InGaAs₂(001), with two interfaces", "formula": "Al53Ga24In24As40B53N114", "method": "A stack is periodic, with two abrupt interfaces on InGaAs₂(001), and has no native oxide, interlayer, hydrogen or fixed charge. Both of the channel's faces end in Ga and In. The insulator has just enough extra anions to take the electrons of the faces' cut bonds. The channel is an unstrained, ordered cell of eight atoms, and not a random alloy. The insulator was melted and quenched between the faces by the learned potential PET-MAD, with every mass set to 25 u, under restraints that keep the channel whole, its back bonds free of anions, the anions apart and the film unpolarised. Then r²SCAN relaxed it for up to about eight steps at one k-point, with the channel's inner planes held, and lined up the two sides by the potentials at their atoms. The insulator's edges are medians over 6 cells of the glass alone, which PET-MAD quenched and r²SCAN relaxed. They are from PBE0 with 1/ε∞ of exact exchange, in one snapshot of PET-MAD's zero-point and 300 K vibrations. The channel's edges are HSE06's at r²SCAN's lattice, with the valence edge raised as spin–orbit coupling raises r²SCAN's. The code is our DFT code, but for the channel's lattice and spin–orbit shift and the glass's ε∞, which are VASP's.", "check_against_measurements": {"summary": "This method failed its check, against internal photoemission from one group on 12 channels and photoemission from seven groups on silicon. Between channels, a change in the insulator's conduction edge over the channel's valence edge was 0.68 eV off (root mean square), where 0.5 was allowed and predicting no change gives 0.70. A change of insulator was 0.69 eV off for electrons, against 0.64, and 0.87 for holes, against 0.92. Without silica, both were about twice as far off as predicting no change. Against internal photoemission, the conduction edges of insulators other than silica lay 0.5 eV too low on silicon, on average, and 0.5 eV too high on germanium. Barriers for holes were 0.7 eV too high on average, and Al₂O₃'s and HfO₂'s on silicon 0.9 to 2.3 eV too high. Nine of the alloy channels weren't compared, SiGe among them. The channel's gap, which the barrier for electrons subtracts, is unchecked, as are the density, the permittivity and the bonds.", "properties": {}}, "caveats": ["The potential feels no long-range field, and it sets where the ions near the interface end up, and so the interface's dipole. Melting eight pairs again in r²SCAN moved their mean barriers by up to 0.7 eV, and the standard errors leave that out.", "A stack has a gap if r²SCAN gives it over 0.3 eV at its one k-point. The others are averaged in, and the mean is unsound if they are the majority.", "By our own rule, a cell is partly crystallised if its cations' strongest Bragg peak is over half a perfect crystal's. Glassy ones have 0.15 to 0.4 of it, and some lie between.", "The hybrid's gaps of these glasses can miss those of real films by about 2 eV either way. Silica's is 9.9 eV against a measured 8.9 (Afanas'ev and Stesmans, 2000)."], "this_stack": {"electron_barrier_ev": 2.514, "hole_barrier_ev": 1.618, "r2scan_gap_at_one_k_point_ev": 0.796}, "mean_of_all_stacks": {"electron_barrier_ev": null, "hole_barrier_ev": null, "percent_with_a_gap": 40.0}, "partly_crystallised": false, "strongest_bragg_peak_of_the_cations": 0.092, "mean_atom_of_the_channel_faces": {"bonds_to_insulator_anions": 2.0, "bonds_to_insulator_cations": 0.438, "bonds_along_the_face": 0.125, "share_with_under_four_bonds": 0.0}, "largest_force_left_ev_angstrom": 0.158, "quench_ps": 13.8, "structure_from_learned_potential": {"lattice_angstrom": [[11.782, 0.0, 0.0], [0.0, 11.782, 0.0], [0.0, 0.0, 34.042]], "sites_fractional": [["Ga", 0.1278, 0.9899, 0.4383], ["In", 0.2734, 0.2763, 0.4307], ["Ga", 0.0032, 0.5374, 0.4435], ["In", 0.2133, 0.7435, 0.4263], ["Ga", 0.5589, 0.048, 0.4408], ["In", 0.7544, 0.2535, 0.4131], ["Ga", 0.4813, 0.5126, 0.4318], ["In", 0.6811, 0.7255, 0.4415], ["As", 0.104, 0.3814, 0.3949], ["As", 0.4099, 0.1382, 0.392], ["As", 0.1197, 0.8845, 0.3786], ["As", 0.378, 0.6373, 0.3884], ["As", 0.614, 0.397, 0.3864], ["As", 0.9013, 0.1165, 0.3864], ["As", 0.6013, 0.8791, 0.393], ["As", 0.8687, 0.6371, 0.3986], ["Ga", 0.0076, 0.2539, 0.3461], ["In", 0.2718, 0.0165, 0.3455], ["Ga", 0.9884, 0.7464, 0.3462], ["In", 0.2456, 0.4979, 0.3481], ["Ga", 0.5072, 0.2582, 0.3449], ["In", 0.7477, 0.9957, 0.3471], ["Ga", 0.4975, 0.7556, 0.346], ["In", 0.761, 0.51, 0.3459], ["As", 0.1151, 0.125, 0.3028], ["As", 0.385, 0.375, 0.3028], ["As", 0.1151, 0.625, 0.3028], ["As", 0.385, 0.875, 0.3028], ["As", 0.6151, 0.125, 0.3028], ["As", 0.885, 0.375, 0.3028], ["As", 0.6151, 0.625, 0.3028], ["As", 0.885, 0.875, 0.3028], ["Ga", 0.0, 0.0, 0.2596], ["In", 0.25, 0.25, 0.2596], ["Ga", 0.0, 0.5, 0.2596], ["In", 0.25, 0.75, 0.2596], ["Ga", 0.5, 0.0, 0.2596], ["In", 0.75, 0.25, 0.2596], ["Ga", 0.5, 0.5, 0.2596], ["In", 0.75, 0.75, 0.2596], ["As", 0.1151, 0.375, 0.2163], ["As", 0.385, 0.125, 0.2163], ["As", 0.1151, 0.875, 0.2163], ["As", 0.385, 0.625, 0.2163], ["As", 0.6151, 0.375, 0.2163], ["As", 0.885, 0.125, 0.2163], ["As", 0.6151, 0.875, 0.2163], ["As", 0.885, 0.625, 0.2163], ["Ga", 0.0, 0.25, 0.173], ["In", 0.25, 0.0, 0.173], ["Ga", 0.0, 0.75, 0.173], ["In", 0.25, 0.5, 0.173], ["Ga", 0.5, 0.25, 0.173], ["In", 0.75, 0.0, 0.173], ["Ga", 0.5, 0.75, 0.173], ["In", 0.75, 0.5, 0.173], ["As", 0.1151, 0.125, 0.1298], ["As", 0.385, 0.375, 0.1298], ["As", 0.1151, 0.625, 0.1298], ["As", 0.385, 0.875, 0.1298], ["As", 0.6151, 0.125, 0.1298], ["As", 0.885, 0.375, 0.1298], ["As", 0.6151, 0.625, 0.1298], ["As", 0.885, 0.875, 0.1298], ["Ga", 0.9901, 0.0068, 0.0835], ["In", 0.245, 0.251, 0.0871], ["Ga", 0.9949, 0.5048, 0.0871], ["In", 0.2531, 0.7431, 0.085], ["Ga", 0.4928, 0.01, 0.088], ["In", 0.7532, 0.2482, 0.0866], ["Ga", 0.4986, 0.5033, 0.085], ["In", 0.7427, 0.7594, 0.0862], ["As", 0.1104, 0.3788, 0.0445], ["As", 0.377, 0.1294, 0.0438], ["As", 0.0995, 0.8608, 0.0435], ["As", 0.3923, 0.6327, 0.0369], ["As", 0.6125, 0.3688, 0.0461], ["As", 0.8734, 0.1418, 0.033], ["As", 0.6069, 0.8945, 0.044], ["As", 0.874, 0.6275, 0.0452], ["Ga", 0.9727, 0.3134, 0.9936], ["In", 0.2528, 0.9732, 0.0084], ["Ga", 0.0136, 0.7148, 0.9993], ["In", 0.2524, 0.4932, 0.0006], ["Ga", 0.4953, 0.26, 0.9979], ["In", 0.6887, 0.0497, 0.9957], ["Ga", 0.49, 0.7928, 0.9952], ["In", 0.7336, 0.5048, 0.0028], ["Al", 0.4779, 0.8609, 0.6638], ["B", 0.105, 0.45, 0.8038], ["N", 0.5136, 0.0169, 0.8296], ["Al", 0.3033, 0.8517, 0.5064], ["Al", 0.0633, 0.8546, 0.811], ["B", 0.2512, 0.3285, 0.7942], ["N", 0.6428, 0.3337, 0.9237], ["N", 0.863, 0.0763, 0.8655], ["B", 0.6762, 0.693, 0.7791], ["N", 0.9582, 0.6606, 0.5765], ["N", 0.1117, 0.4973, 0.686], ["B", 0.1558, 0.7446, 0.8793], ["N", 0.2488, 0.0549, 0.8351], ["N", 0.8087, 0.8327, 0.8988], ["N", 0.6928, 0.4427, 0.6831], ["Al", 0.6324, 0.1682, 0.9203], ["N", 0.2939, 0.6847, 0.5091], ["N", 0.8929, 0.6377, 0.6443], ["B", 0.2256, 0.6421, 0.6215], ["N", 0.4661, 0.3747, 0.617], ["N", 0.3769, 0.8971, 0.9669], ["Al", 0.9884, 0.8207, 0.5708], ["N", 0.1959, 0.3187, 0.5572], ["N", 0.1063, 0.9129, 0.5571], ["Al", 0.0631, 0.07, 0.7068], ["B", 0.8638, 0.756, 0.9227], ["B", 0.0867, 0.3278, 0.5387], ["N", 0.2555, 0.7349, 0.7448], ["N", 0.7981, 0.4652, 0.6032], ["N", 0.4071, 0.3856, 0.4514], ["Al", 0.4199, 0.3777, 0.7387], ["N", 0.6456, 0.7009, 0.7404], ["B", 0.8198, 0.945, 0.6177], ["N", 0.0998, 0.2757, 0.9437], ["N", 0.3594, 0.0225, 0.7732], ["B", 0.9335, 0.3565, 0.4943], ["Al", 0.7081, 0.2151, 0.4953], ["N", 0.9846, 0.0284, 0.4749], ["N", 0.0337, 0.2914, 0.5027], ["B", 0.3951, 0.7283, 0.5887], ["N", 0.7105, 0.1134, 0.4531], ["N", 0.4846, 0.7318, 0.5599], ["N", 0.1626, 0.9381, 0.7757], ["B", 0.5347, 0.7463, 0.8824], ["N", 0.9324, 0.8196, 0.52], ["Al", 0.3427, 0.1318, 0.877], ["Al", 0.8179, 0.225, 0.8544], ["N", 0.9973, 0.755, 0.7762], ["N", 0.2473, 0.4375, 0.9355], ["Al", 0.6597, 0.0856, 0.8247], ["B", 0.5478, 0.1965, 0.712], ["B", 0.2177, 0.0272, 0.6481], ["N", 0.701, 0.0173, 0.9328], ["N", 0.1554, 0.3855, 0.6297], ["Al", 0.6459, 0.9995, 0.6701], ["N", 0.5806, 0.8618, 0.8754], ["N", 0.8728, 0.424, 0.9686], ["Al", 0.839, 0.9968, 0.9097], ["Al", 0.0484, 0.489, 0.7348], ["Al", 0.3625, 0.3231, 0.9257], ["N", 0.6779, 0.7532, 0.5885], ["Al", 0.5714, 0.4586, 0.5109], ["N", 0.361, 0.3471, 0.7889], ["B", 0.7714, 0.9617, 0.7811], ["N", 0.2794, 0.6842, 0.585], ["Al", 0.9438, 0.7835, 0.6684], ["B", 0.8665, 0.4163, 0.7402], ["Al", 0.4507, 0.473, 0.8099], ["N", 0.9721, 0.1773, 0.6812], ["Al", 0.8948, 0.3473, 0.6011], ["N", 0.9467, 0.0607, 0.9413], ["N", 0.4485, 0.4427, 0.5458], ["B", 0.4439, 0.1064, 0.6593], ["B", 0.411, 0.6399, 0.6528], ["N", 0.6621, 0.1905, 0.8646], ["B", 0.135, 0.0649, 0.8465], ["N", 0.5537, 0.5925, 0.4759], ["Al", 0.0013, 0.2543, 0.7778], ["Al", 0.946, 0.4489, 0.8713], ["N", 0.703, 0.684, 0.8168], ["N", 0.0547, 0.12, 0.7581], ["B", 0.4975, 0.4456, 0.5835], ["N", 0.5389, 0.1336, 0.9655], ["N", 0.6825, 0.1686, 0.7789], ["B", 0.673, 0.3689, 0.7169], ["N", 0.3804, 0.1984, 0.6421], ["N", 0.1492, 0.5791, 0.5331], ["Al", 0.4567, 0.6903, 0.5061], ["N", 0.1811, 0.874, 0.4734], ["B", 0.206, 0.9666, 0.5701], ["B", 0.6775, 0.9997, 0.5534], ["N", 0.8632, 0.2625, 0.8038], ["B", 0.0657, 0.4188, 0.6555], ["Al", 0.8367, 0.0139, 0.4529], ["N", 0.4392, 0.5309, 0.7527], ["N", 0.5979, 0.912, 0.5416], ["N", 0.9474, 0.3781, 0.6564], ["N", 0.4537, 0.8396, 0.49], ["B", 0.767, 0.2628, 0.7775], ["N", 0.2972, 0.1694, 0.9348], ["N", 0.5161, 0.5925, 0.6679], ["N", 0.4309, 0.1458, 0.702], ["B", 0.7095, 0.4851, 0.5767], ["Al", 0.9677, 0.5424, 0.9517], ["N", 0.5952, 0.7535, 0.9556], ["N", 0.6227, 0.5309, 0.9529], ["N", 0.8006, 0.0024, 0.6562], ["B", 0.4994, 0.9553, 0.8674], ["Al", 0.909, 0.6857, 0.7372], ["N", 0.4929, 0.0109, 0.6399], ["B", 0.9913, 0.6377, 0.6169], ["B", 0.9745, 0.0723, 0.8536], ["N", 0.8178, 0.7857, 0.7067], ["N", 0.0432, 0.6969, 0.7013], ["N", 0.7605, 0.3515, 0.746], ["B", 0.1857, 0.1803, 0.9519], ["B", 0.0901, 0.6162, 0.6756], ["N", 0.8979, 0.851, 0.6157], ["Al", 0.8671, 0.14, 0.6466], ["Al", 0.3363, 0.025, 0.7193], ["B", 0.133, 0.3923, 0.929], ["N", 0.1048, 0.5971, 0.9784], ["Al", 0.0042, 0.5397, 0.5455], ["B", 0.5146, 0.9289, 0.5081], ["N", 0.4633, 0.3795, 0.9624], ["N", 0.3504, 0.5958, 0.8228], ["N", 0.1494, 0.5367, 0.7743], ["N", 0.8324, 0.2035, 0.5995], ["N", 0.1368, 0.3292, 0.7987], ["Al", 0.7184, 0.813, 0.849], ["Al", 0.1742, 0.5854, 0.9293], ["B", 0.9636, 0.2934, 0.6916], ["N", 0.4115, 0.7366, 0.88], ["N", 0.8932, 0.3057, 0.8921], ["N", 0.1071, 0.7444, 0.8445], ["N", 0.1421, 0.0863, 0.9758], ["B", 0.187, 0.6175, 0.495], ["B", 0.5732, 0.416, 0.9468], ["B", 0.4542, 0.3073, 0.4783], ["B", 0.7003, 0.1039, 0.7432], ["N", 0.4902, 0.0462, 0.4938], ["N", 0.2096, 0.7384, 0.9135], ["B", 0.6935, 0.7821, 0.7085], ["Al", 0.6586, 0.867, 0.9255], ["N", 0.0351, 0.004, 0.8237], ["N", 0.5572, 0.3144, 0.7196], ["B", 0.7656, 0.1258, 0.5773], ["N", 0.2041, 0.1193, 0.4621], ["N", 0.8163, 0.3266, 0.487], ["N", 0.3028, 0.5922, 0.6503], ["Al", 0.056, 0.9074, 0.5054], ["B", 0.2562, 0.0008, 0.7963], ["N", 0.3048, 0.9888, 0.5426], ["N", 0.7827, 0.8686, 0.4655], ["N", 0.573, 0.3004, 0.4932], ["N", 0.3744, 0.2356, 0.5003], ["Al", 0.819, 0.7113, 0.6017], ["Al", 0.8592, 0.9406, 0.7065], ["B", 0.8516, 0.8379, 0.4945], ["B", 0.8032, 0.4391, 0.5078], ["N", 0.4218, 0.2652, 0.879], ["N", 0.6824, 0.1272, 0.5423], ["Al", 0.6809, 0.5567, 0.8567], ["N", 0.9242, 0.483, 0.5001], ["N", 0.9733, 0.3428, 0.7315], ["Al", 0.4147, 0.0496, 0.9476], ["B", 0.0384, 0.0593, 0.9628], ["N", 0.6392, 0.1161, 0.707], ["B", 0.0769, 0.0324, 0.783], ["Al", 0.546, 0.5945, 0.7208], ["N", 0.0708, 0.1318, 0.8717], ["Al", 0.2956, 0.6018, 0.7704], ["N", 0.5764, 0.4499, 0.8386], ["Al", 0.7872, 0.4009, 0.9194], ["Al", 0.0666, 0.156, 0.4825], ["Al", 0.2575, 0.4481, 0.6653], ["N", 0.4105, 0.9876, 0.8944], ["N", 0.6119, 0.6579, 0.8921], ["N", 0.2388, 0.0051, 0.6102], ["B", 0.3751, 0.6632, 0.8523], ["N", 0.4362, 0.1971, 0.574], ["N", 0.439, 0.7447, 0.6293], ["B", 0.1341, 0.3657, 0.5901], ["N", 0.2113, 0.056, 0.6859], ["N", 0.784, 0.0094, 0.7455], ["N", 0.1058, 0.6435, 0.6325], ["N", 0.7631, 0.0017, 0.5842], ["Al", 0.1021, 0.8119, 0.7351], ["N", 0.5975, 0.5152, 0.596], ["N", 0.6208, 0.8501, 0.6843], ["N", 0.0194, 0.4954, 0.8272], ["Al", 0.826, 0.4938, 0.6571], ["N", 0.0119, 0.919, 0.7017], ["N", 0.0208, 0.3893, 0.5701], ["B", 0.5934, 0.8016, 0.5633], ["N", 0.9174, 0.6954, 0.9493], ["Al", 0.3279, 0.0884, 0.497], ["N", 0.3259, 0.3456, 0.6968], ["N", 0.3742, 0.8802, 0.7028], ["Al", 0.0545, 0.6352, 0.808], ["Al", 0.3816, 0.0543, 0.5911], ["Al", 0.3458, 0.3206, 0.544], ["B", 0.2413, 0.6472, 0.547], ["Al", 0.5199, 0.1784, 0.5277], ["Al", 0.9906, 0.1996, 0.9109], ["Al", 0.5715, 0.4522, 0.649], ["N", 0.7377, 0.9355, 0.8164], ["Al", 0.5654, 0.3199, 0.868], ["N", 0.058, 0.4801, 0.9114], ["B", 0.322, 0.8024, 0.7244], ["B", 0.3625, 0.2439, 0.6818], ["B", 0.4417, 0.0241, 0.8001], ["N", 0.1372, 0.6099, 0.4577], ["B", 0.4323, 0.2612, 0.6104], ["N", 0.7151, 0.472, 0.5338], ["N", 0.8944, 0.5329, 0.7377], ["Al", 0.3425, 0.8357, 0.9168], ["B", 0.6095, 0.642, 0.9354], ["N", 0.8101, 0.515, 0.8825], ["Al", 0.5735, 0.6625, 0.6125]]}, "structure_after_r2scan": {"lattice_angstrom": [[11.782, 0.0, 0.0], [0.0, 11.782, 0.0], [0.0, 0.0, 34.042]], "sites_fractional": [["Ga", 0.1389, 0.9782, 0.4389], ["In", 0.2794, 0.2676, 0.4321], ["Ga", 0.0114, 0.5259, 0.444], ["In", 0.2208, 0.7321, 0.4277], ["Ga", 0.566, 0.0351, 0.4416], ["In", 0.7563, 0.2414, 0.4128], ["Ga", 0.489, 0.4996, 0.4333], ["In", 0.6883, 0.7161, 0.4423], ["As", 0.1077, 0.3731, 0.3962], ["As", 0.4148, 0.1314, 0.3921], ["As", 0.1286, 0.8742, 0.3791], ["As", 0.3849, 0.6286, 0.3901], ["As", 0.6189, 0.3891, 0.387], ["As", 0.906, 0.11, 0.3856], ["As", 0.6048, 0.8704, 0.3937], ["As", 0.875, 0.6308, 0.3998], ["Ga", 0.0079, 0.2536, 0.3458], ["In", 0.2717, 0.0161, 0.3455], ["Ga", 0.9888, 0.7462, 0.347], ["In", 0.2456, 0.4963, 0.3489], ["Ga", 0.5068, 0.2561, 0.3449], ["In", 0.7462, 0.9927, 0.3472], ["Ga", 0.4965, 0.752, 0.346], ["In", 0.7614, 0.5089, 0.3466], ["As", 0.1151, 0.125, 0.3028], ["As", 0.385, 0.375, 0.3028], ["As", 0.1151, 0.625, 0.3028], ["As", 0.385, 0.875, 0.3028], ["As", 0.6151, 0.125, 0.3028], ["As", 0.885, 0.375, 0.3028], ["As", 0.6151, 0.625, 0.3028], ["As", 0.885, 0.875, 0.3028], ["Ga", 0.0, 0.0, 0.2596], ["In", 0.25, 0.25, 0.2596], ["Ga", 0.0, 0.5, 0.2596], ["In", 0.25, 0.75, 0.2596], ["Ga", 0.5, 0.0, 0.2596], ["In", 0.75, 0.25, 0.2596], ["Ga", 0.5, 0.5, 0.2596], ["In", 0.75, 0.75, 0.2596], ["As", 0.1151, 0.375, 0.2163], ["As", 0.385, 0.125, 0.2163], ["As", 0.1151, 0.875, 0.2163], ["As", 0.385, 0.625, 0.2163], ["As", 0.6151, 0.375, 0.2163], ["As", 0.885, 0.125, 0.2163], ["As", 0.6151, 0.875, 0.2163], ["As", 0.885, 0.625, 0.2163], ["Ga", 0.0, 0.25, 0.173], ["In", 0.25, 0.0, 0.173], ["Ga", 0.0, 0.75, 0.173], ["In", 0.25, 0.5, 0.173], ["Ga", 0.5, 0.25, 0.173], ["In", 0.75, 0.0, 0.173], ["Ga", 0.5, 0.75, 0.173], ["In", 0.75, 0.5, 0.173], ["As", 0.1151, 0.125, 0.1298], ["As", 0.385, 0.375, 0.1298], ["As", 0.1151, 0.625, 0.1298], ["As", 0.385, 0.875, 0.1298], ["As", 0.6151, 0.125, 0.1298], ["As", 0.885, 0.375, 0.1298], ["As", 0.6151, 0.625, 0.1298], ["As", 0.885, 0.875, 0.1298], ["Ga", 0.9918, 0.0046, 0.0828], ["In", 0.2474, 0.2478, 0.0872], ["Ga", 0.9965, 0.5027, 0.0868], ["In", 0.2553, 0.7405, 0.0849], ["Ga", 0.4952, 0.0073, 0.0877], ["In", 0.756, 0.2453, 0.0864], ["Ga", 0.5007, 0.5006, 0.0849], ["In", 0.7451, 0.7571, 0.0862], ["As", 0.1101, 0.3724, 0.045], ["As", 0.3785, 0.1249, 0.0437], ["As", 0.0986, 0.8547, 0.0436], ["As", 0.3945, 0.6278, 0.0368], ["As", 0.6129, 0.3643, 0.0466], ["As", 0.8762, 0.1362, 0.0326], ["As", 0.6086, 0.8883, 0.0442], ["As", 0.8752, 0.6242, 0.045], ["Ga", 0.9761, 0.3049, 0.9935], ["In", 0.2562, 0.9645, 0.009], ["Ga", 0.0179, 0.7069, 0.9988], ["In", 0.2544, 0.4849, 0.0016], ["Ga", 0.4992, 0.2513, 0.9982], ["In", 0.693, 0.0394, 0.9956], ["Ga", 0.4926, 0.7862, 0.9952], ["In", 0.7374, 0.4977, 0.0031], ["Al", 0.4902, 0.8469, 0.6648], ["B", 0.1177, 0.4351, 0.805], ["N", 0.5181, 0.0102, 0.8311], ["Al", 0.3143, 0.8384, 0.5067], ["Al", 0.0735, 0.8392, 0.8114], ["B", 0.2637, 0.3137, 0.7951], ["N", 0.6485, 0.3246, 0.9248], ["N", 0.8676, 0.0624, 0.8649], ["B", 0.6849, 0.6791, 0.7794], ["N", 0.9653, 0.6455, 0.5769], ["N", 0.1215, 0.4814, 0.6872], ["B", 0.1646, 0.7324, 0.8802], ["N", 0.255, 0.0429, 0.8364], ["N", 0.8114, 0.8213, 0.8985], ["N", 0.6916, 0.4479, 0.6888], ["Al", 0.6367, 0.1588, 0.9206], ["N", 0.3035, 0.6714, 0.5098], ["N", 0.9, 0.6234, 0.6449], ["B", 0.2327, 0.6251, 0.6213], ["N", 0.4763, 0.3599, 0.6185], ["N", 0.3797, 0.8894, 0.9679], ["Al", 0.9985, 0.8053, 0.5711], ["N", 0.2053, 0.3029, 0.5587], ["N", 0.1153, 0.9, 0.5581], ["Al", 0.0749, 0.0557, 0.7083], ["B", 0.8676, 0.7441, 0.9218], ["B", 0.0967, 0.314, 0.5399], ["N", 0.2658, 0.72, 0.7438], ["N", 0.8014, 0.4453, 0.6065], ["N", 0.4122, 0.3748, 0.4539], ["Al", 0.4306, 0.3637, 0.7392], ["N", 0.6579, 0.686, 0.7404], ["B", 0.8304, 0.9295, 0.6181], ["N", 0.1046, 0.2654, 0.9447], ["N", 0.3658, 0.0145, 0.7742], ["B", 0.9431, 0.3437, 0.4958], ["Al", 0.7166, 0.2012, 0.4957], ["N", 0.9942, 0.0164, 0.4749], ["N", 0.0445, 0.2799, 0.5037], ["B", 0.4014, 0.7169, 0.5894], ["N", 0.7178, 0.101, 0.4533], ["N", 0.4934, 0.7177, 0.561], ["N", 0.1725, 0.9237, 0.777], ["B", 0.5388, 0.7364, 0.8822], ["N", 0.9433, 0.8062, 0.5203], ["Al", 0.3504, 0.1207, 0.8771], ["Al", 0.8254, 0.2128, 0.855], ["N", 0.0103, 0.7395, 0.7765], ["N", 0.2516, 0.4267, 0.9369], ["Al", 0.6681, 0.0743, 0.8253], ["B", 0.561, 0.1824, 0.7125], ["B", 0.2279, 0.0146, 0.6491], ["N", 0.7053, 0.0064, 0.9329], ["N", 0.1621, 0.3673, 0.6312], ["Al", 0.6582, 0.9857, 0.6706], ["N", 0.585, 0.8513, 0.8755], ["N", 0.876, 0.4151, 0.9694], ["Al", 0.8435, 0.9865, 0.9096], ["Al", 0.0602, 0.473, 0.7361], ["Al", 0.3679, 0.3129, 0.9264], ["N", 0.6854, 0.7415, 0.5904], ["Al", 0.5814, 0.4442, 0.5121], ["N", 0.3732, 0.3338, 0.7897], ["B", 0.7787, 0.9487, 0.7814], ["N", 0.2865, 0.6701, 0.5852], ["Al", 0.9553, 0.7691, 0.6685], ["B", 0.8784, 0.4026, 0.7415], ["Al", 0.4646, 0.4618, 0.809], ["N", 0.9821, 0.1624, 0.6829], ["Al", 0.9035, 0.3324, 0.6029], ["N", 0.9501, 0.051, 0.9417], ["N", 0.4588, 0.4265, 0.5472], ["B", 0.456, 0.0922, 0.6597], ["B", 0.4161, 0.6285, 0.6529], ["N", 0.6698, 0.18, 0.8652], ["B", 0.1407, 0.0526, 0.8471], ["N", 0.564, 0.5782, 0.4776], ["Al", 0.0127, 0.2409, 0.7794], ["Al", 0.9527, 0.4382, 0.8716], ["N", 0.7092, 0.6724, 0.8175], ["N", 0.0662, 0.1062, 0.7597], ["B", 0.5067, 0.4308, 0.5848], ["N", 0.545, 0.1239, 0.9665], ["N", 0.6944, 0.1543, 0.7789], ["B", 0.6806, 0.3579, 0.7195], ["N", 0.3903, 0.1833, 0.643], ["N", 0.1602, 0.5618, 0.5337], ["Al", 0.4668, 0.6764, 0.5068], ["N", 0.1917, 0.8624, 0.4742], ["B", 0.2163, 0.9524, 0.5708], ["B", 0.6886, 0.9852, 0.5539], ["N", 0.8733, 0.2513, 0.8047], ["B", 0.074, 0.4037, 0.6569], ["Al", 0.8455, 0.003, 0.4526], ["N", 0.4565, 0.5159, 0.7524], ["N", 0.6088, 0.8977, 0.542], ["N", 0.9543, 0.3639, 0.6584], ["N", 0.4648, 0.8257, 0.4906], ["B", 0.7784, 0.2488, 0.778], ["N", 0.303, 0.1601, 0.9363], ["N", 0.5209, 0.5835, 0.6677], ["N", 0.4447, 0.1315, 0.7026], ["B", 0.7165, 0.4698, 0.5788], ["Al", 0.9693, 0.5334, 0.951], ["N", 0.5975, 0.7446, 0.9559], ["N", 0.6252, 0.5232, 0.9545], ["N", 0.8128, 0.987, 0.6566], ["B", 0.5042, 0.9447, 0.868], ["Al", 0.9224, 0.6711, 0.7373], ["N", 0.5051, 0.9972, 0.6403], ["B", 0.9978, 0.6208, 0.6173], ["B", 0.9797, 0.058, 0.8536], ["N", 0.8307, 0.7714, 0.7074], ["N", 0.0544, 0.6824, 0.7007], ["N", 0.7725, 0.3368, 0.7461], ["B", 0.1908, 0.1698, 0.9524], ["B", 0.1009, 0.5995, 0.6758], ["N", 0.9091, 0.8364, 0.6162], ["Al", 0.8802, 0.1239, 0.647], ["Al", 0.3478, 0.0119, 0.7202], ["B", 0.1374, 0.3818, 0.9297], ["N", 0.1067, 0.587, 0.979], ["Al", 0.0149, 0.5259, 0.546], ["B", 0.5257, 0.9151, 0.5085], ["N", 0.4681, 0.3718, 0.9633], ["N", 0.3629, 0.5835, 0.8221], ["N", 0.1629, 0.5213, 0.7751], ["N", 0.8442, 0.1877, 0.6002], ["N", 0.1492, 0.3136, 0.8008], ["Al", 0.7218, 0.8021, 0.8487], ["Al", 0.1782, 0.5741, 0.9301], ["B", 0.9736, 0.278, 0.6934], ["N", 0.4159, 0.7277, 0.8795], ["N", 0.8996, 0.2947, 0.8928], ["N", 0.1177, 0.7295, 0.8451], ["N", 0.146, 0.0753, 0.9759], ["B", 0.1962, 0.6029, 0.4957], ["B", 0.5779, 0.4073, 0.9473], ["B", 0.4627, 0.2945, 0.4794], ["B", 0.7133, 0.0903, 0.7431], ["N", 0.5004, 0.0323, 0.4948], ["N", 0.2151, 0.7277, 0.9151], ["B", 0.7062, 0.768, 0.709], ["Al", 0.6632, 0.8556, 0.9253], ["N", 0.0415, 0.9884, 0.8244], ["N", 0.5688, 0.2996, 0.7209], ["B", 0.7766, 0.1109, 0.5779], ["N", 0.2145, 0.1086, 0.4632], ["N", 0.8263, 0.3122, 0.4898], ["N", 0.3101, 0.5756, 0.6497], ["Al", 0.0659, 0.8963, 0.506], ["B", 0.264, 0.9898, 0.7973], ["N", 0.3161, 0.9735, 0.5437], ["N", 0.7929, 0.8577, 0.466], ["N", 0.5826, 0.2873, 0.4937], ["N", 0.3856, 0.2212, 0.502], ["Al", 0.8274, 0.6987, 0.6023], ["Al", 0.8716, 0.9257, 0.7066], ["B", 0.8626, 0.8253, 0.4947], ["B", 0.813, 0.425, 0.5099], ["N", 0.4307, 0.2531, 0.8805], ["N", 0.6933, 0.1126, 0.5429], ["Al", 0.6884, 0.5463, 0.8576], ["N", 0.9324, 0.4705, 0.5014], ["N", 0.9852, 0.3281, 0.7331], ["Al", 0.4199, 0.0409, 0.9483], ["B", 0.0425, 0.0479, 0.9629], ["N", 0.654, 0.1046, 0.7067], ["B", 0.0852, 0.0163, 0.7838], ["Al", 0.5719, 0.5677, 0.7188], ["N", 0.075, 0.1189, 0.872], ["Al", 0.3104, 0.5875, 0.7694], ["N", 0.5877, 0.4374, 0.8388], ["Al", 0.7936, 0.3891, 0.9197], ["Al", 0.0757, 0.1449, 0.4824], ["Al", 0.267, 0.4316, 0.6659], ["N", 0.4167, 0.977, 0.8955], ["N", 0.6136, 0.6464, 0.8925], ["N", 0.2493, 0.9911, 0.6111], ["B", 0.3831, 0.6527, 0.8515], ["N", 0.4481, 0.182, 0.5753], ["N", 0.4422, 0.7347, 0.6298], ["B", 0.1422, 0.3498, 0.5915], ["N", 0.2233, 0.0438, 0.6869], ["N", 0.7952, 0.9944, 0.7456], ["N", 0.1127, 0.6236, 0.6324], ["N", 0.773, 0.9864, 0.5848], ["Al", 0.114, 0.7964, 0.735], ["N", 0.6049, 0.5033, 0.5972], ["N", 0.634, 0.8365, 0.6848], ["N", 0.0307, 0.4809, 0.8279], ["Al", 0.8321, 0.4829, 0.6595], ["N", 0.0242, 0.9051, 0.7025], ["N", 0.0294, 0.3756, 0.5713], ["B", 0.6027, 0.7885, 0.5643], ["N", 0.9214, 0.6867, 0.9492], ["Al", 0.3382, 0.0745, 0.4977], ["N", 0.336, 0.3297, 0.6978], ["N", 0.3888, 0.868, 0.7045], ["Al", 0.0691, 0.6198, 0.808], ["Al", 0.3928, 0.0392, 0.5919], ["Al", 0.356, 0.3048, 0.5458], ["B", 0.2509, 0.6319, 0.5473], ["Al", 0.5296, 0.1646, 0.5283], ["Al", 0.9976, 0.1893, 0.9112], ["Al", 0.5775, 0.443, 0.6498], ["N", 0.7393, 0.9237, 0.816], ["Al", 0.5726, 0.309, 0.8681], ["N", 0.0628, 0.4692, 0.9123], ["B", 0.3348, 0.7885, 0.7248], ["B", 0.3742, 0.2284, 0.6826], ["B", 0.4486, 0.0173, 0.801], ["N", 0.1446, 0.5982, 0.4588], ["B", 0.4429, 0.2459, 0.6116], ["N", 0.7246, 0.4574, 0.536], ["N", 0.9064, 0.5188, 0.7396], ["Al", 0.348, 0.8265, 0.9173], ["B", 0.6116, 0.6321, 0.9357], ["N", 0.8182, 0.5068, 0.8843], ["Al", 0.577, 0.6511, 0.6128]]}, "definitions": "The barrier for holes is the channel's valence edge less the insulator's, and that for electrons is the insulator's conduction edge less the channel's. By our own rule, the glass's valence edge passes over one filled level for every 20 anions, which in oxides usually puts it 0.2 to 0.7 eV under the highest, and with nitrogen can put it further. Its conduction edge passes over up to as many empty levels that are spread over fewer than ten atoms.", "notes_on_the_results": {"why_null": "Most of this design's stacks have no gap, so charge can cross their interfaces and pin the line-up. The mean barriers are left null, as are those of each stack with no gap."}, "run_times": ["r²SCAN and HSE06 on the channel's crystal in our DFT code (8 atoms): 279 s on 16 vCPUs (AMD EPYC).", "melt, quench and vibrations of the glass with PET-MAD, 6 runs (148 atoms): 2,502 to 3,909 s each on 4 vCPUs (AMD EPYC, Intel Xeon).", "r²SCAN relaxation of the glass in our DFT code, 6 runs (148 atoms): 142 to 265 s each on 16 vCPUs (AMD EPYC, Intel Xeon).", "levels of the glass in our DFT code, once with HSE06 and twice with dielectric-dependent PBE0, 6 runs (148 atoms): 156 to 377 s each on 16 vCPUs (AMD EPYC, Intel Xeon).", "melt and quench of the insulator on the channel with PET-MAD, 10 runs (308 atoms): 1,417 to 2,510 s each on 16 vCPUs (AMD EPYC).", "r²SCAN relaxation of the stack in our DFT code, 10 runs (308 atoms): 220 to 495 s each on 16 vCPUs (AMD EPYC, Intel Xeon)."]}